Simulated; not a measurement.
{"formula": "Mg5Si3", "space_group": "P4/ncc", "property": "optical response and colour of a metal", "method": {"name": "r²SCAN", "program": "dft", "known_error": "In our tests on 21 metals, its reflectance near 633 nm missed the measured one by 4 percentage points in the median, but by 19 to 28 in copper, TiN and AuAl₂, and in an earlier test by 38 in VN."}, "notes": ["The spectrum is that of independent particles, without local fields or spin–orbit coupling. The free electrons' damping isn't calculated, but taken as 0.1 eV. The transitions between bands are smeared by 0.1 eV, and their lifetimes, which would smooth peaks and dips, are left out.", "A reflectance is a flat surface's at normal incidence, and the colour is that of its mirror reflection in daylight. They and ε are means over polarisations. The film is free-standing and has that mean ε, and the sunlight is AM1.5G. The sphere is far smaller than the wavelength, and a value for a range is a mean over photon energy.", "The lowest plasmon is taken as the first energy at which ε₁ rises through zero with an ε₂ under 2, or under 5 if that zero is sharp. The strongest peak of energy loss can lie far higher. Over 8 eV ε₁ often grazes zero, so the plasmon can be many eV wide, and another zero could have counted. Its energy hasn't been tested against measurement."], "values": {"unscreened_plasma_energy_of_free_electrons_eV": 3.12, "least_unscreened_plasma_energy_over_polarisations_eV": 2.14, "polarisation_of_plasmon_and_onset": "across c", "lowest_plasmon_eV": 14.21, "interband_onset_eV": null, "reflectance_percent": {"450 nm": 64, "550 nm": 55, "633 nm": 56, "650 nm": 56}, "permittivity_at_633_nm": {"ε1": 10, "ε2": 29}, "interband_ε2": {"0.5 eV": 37, "0.75 eV": 32, "1 eV": 18, "1.25 eV": 15, "1.5 eV": 19, "2 eV": 29, "3 eV": 27, "5 eV": 4.7}, "colour_CIELAB": {"L*": 79, "a*": 3, "b*": -7, "C*": 7}, "sunlight_absorbed_by_an_opaque_piece_percent": 44, "daylight_through_a_10_nm_film_percent": 15, "width_of_hyperbolic_range_eV": 0.0, "absorption_of_a_small_sphere_in_water_um2_per_um3": {"400 to 700 nm": 8.1, "700 to 1350 nm": 4.5}, "mean_interband_ε2_from_800_to_2500_nm": 23}, "structure": {"origin_choice": 2, "cell": {"a": 6.744, "c": 13.607}, "sites": [["Mg", "4c", 0.25, 0.25, 0.2301], ["Mg", "16g", 0.0616, 0.5818, 0.104], ["Si", "4c", 0.25, 0.25, 0.0089], ["Si", "8f", 0.127, 0.873, 0.25]], "relaxed_in": "r²SCAN", "starting_structure": "a guess, made by putting other elements into another crystal's structure, and relaxing or resizing it with learned potentials"}, "ground_state": {"method": "r²SCAN", "program": "dft", "energy_above_hull_meV_per_atom": 130, "magnetic_order": "none"}, "notes_on_the_results": {"notes": ["The free electrons' plasma energy is 3.12 eV (3.5 across c and 2.1 along c). The plasmon is given for light polarised across c, where the crystal conducts best. That polarisation's ε₁ first rises through zero at 1.06 eV, but with an ε₂ of 14 that is too damped to count as a plasmon. The lowest zero that is sharp, or has little loss, is the plasmon at 14.21 eV.", "Up to 8 eV, the mean ε₂ of the transitions between bands has a local peak of 35 at 2.6 eV. For light polarised across c, the ε₂ of the transitions between bands is already over 1 at 0.3 eV, the lowest energy that is looked at, so no onset is given. A clear window, in which it stays under 1 just above the plasmon, is looked for only where the plasmon lies under 5 eV.", "Between 0.5 and 5 eV, a small sphere of it in water absorbs with its most prominent peak at 1.07 eV, where its cross-section for each volume is 6.5 μm² per μm³ and ε is 1.0 + 14i for the polarisation that absorbs most. By 5 eV that cross-section has risen further, to 77. The sphere's plasmon needs ε₁ near −3.5 and a small ε₂.", "From 0.3 eV, the lowest energy that is looked at, to 1.05 eV, ε₁ is negative for one polarisation and positive for another, and that is the widest of several such stretches. But to count as hyperbolic it has to be larger in size than ε₂ in both, and no such range is 0.05 eV wide. Within that stretch it comes nearest at 0.48 eV, where ε is −45 + 47i across c and 26 + 44i along c."]}, "run_times": {"this_property": ["r²SCAN single point with independent-particle optics (32 atoms, 100 k-points, 50-point k-mesh for the optics, 304 bands, k·p interpolation between the k-points): 51 s on 16 vCPUs (AMD EPYC)."]}}